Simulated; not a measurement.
{"formula": "Ca3WO6", "space_group": "R-3", "property": "doping limits", "method": {"name": "r²SCAN supercells of the charged native defects, at one k-point, corrected for their size, and set against HSE06's band edges", "program": "VASP 6.6.1, with our DFT code for the band edges and the permittivity, and pydefect 0.10.1 for the correction", "known_error": "Where two crystals' limits differed by 0.75 eV or more, the one with the lower value had reached the higher measured carrier density in 26 of 26 p-type pairs, mostly against three oxides, and 36 of 47 n-type ones, and in wide gaps the limits can be too hopeful by 0.7 eV or more."}, "notes": ["The limits are from vacancies of Ca, W and O; the vacancy of a whole WO₆ ion; interstitial Ca, W and O; the antisites O on Ca, O on W, Ca on O, W on O, W on Ca and Ca on W. Net charges are in brackets, with any spin. With its electrons paired, each is taken at its usual charges, or, if it has none, at growing charges of both signs, up to one that is too great for it, and beyond 4 only as far as its ions' full charges lead. Unpaired electrons are tried where one of those states has a level for them. A listed state needn't be the defect's stable one anywhere in the gap, and at a high charge may include carriers that the host traps beside it. No molecular ion was calculated as an interstitial. The supercell has 80 atoms, and its images lie 11.0 Å apart. There, at one mean-value k-point, away from Γ, VASP relaxed 97 defect structures with PBEsol, and then, with r²SCAN, each defect's best at each charge that it held. A relaxation stops, often at its first step in the second functional, once it is predicted to gain under 4 meV more in the first or 8 meV in the second, and that gain is counted. One that runs out of steps may have up to 50 meV left. The size correction (after Kumagai and Oba) uses a static permittivity of 12.3 to 14.2 by axis.", "A limit is the Fermi level at which the first of these native defects costs nothing, and says nothing of whether a dopant dissolves or is shallow.", "The remaining notes are on the crystal's structure and ground state.", "In a wide-gap oxide of Ti, V, Nb, Ta, Mo or W, the gap in r²SCAN is typically 0 to 15% below the measured edge of absorption, by our tests."], "caution": "Some of these results are doubtful; see the notes after them.", "structure": {"cell": {"a": 9.358, "c": 10.968}, "sites": [["Ca", "18f", 0.0415, 0.2697, 0.2057], ["W", "3a", 0, 0, 0], ["W", "3b", 0, 0, 0.5], ["O", "18f", 0.0261, 0.1773, 0.896], ["O", "18f", 0.0275, 0.1852, 0.4039]], "relaxed_in": "r²SCAN", "starting_structure": "a calculated one from the Alexandria database"}, "values": {"host_band_gap_eV": 4.88, "p_type_limit_above_valence_band_eV": 1.1, "n_type_limit_below_conduction_band_eV": -0.04, "growth_for_these_limits": "the best for each doping", "are_only_lower_bounds": true}, "ground_state": {"method": "r²SCAN", "program": "our DFT code", "energy_above_hull_meV_per_atom": 0, "magnetic_order": "none"}, "notes_on_the_results": {"notes": ["Aligned by the mean electrostatic potential, HSE06's valence-band top lies 0.71 eV below r²SCAN's, and its conduction-band bottom 0.45 eV above r²SCAN's, whose gap is 3.71 eV with the supercell's settings. These values leave out spin–orbit coupling, which narrows the ground state's gap by 0.07 eV. HSE06 can make a gap this wide too narrow, and both limits too hopeful. In our tests the limits were up to 0.7 eV too hopeful in main-group oxides and nitrides, and the gaps fell shortest in salts, while those of titanates and a tantalate were about right. The chemical potentials are bounded by the crystal's competing phases, calculated in our DFT code with r²SCAN at 0 K, and by O₂ at 1000 K and 1 bar, with free energies from CODATA and the NIST-JANAF tables. Any lower form of its own formula is ignored.", "p-type limit: 1.10 eV, counted from the valence-band top into the gap. With the Fermi level there, W on Ca (4+) costs nothing. This is in the growth that favours p-type doping most, with chemical potentials, counted from the elements at 0 K, of −5.34 eV for Ca, −8.06 eV for W and −1.10 eV for O, in equilibrium with O₂ gas at 1000 K and 1 bar and solid CaO from the Materials Project.", "In that growth, with the Fermi level at the valence-band top, the formation energies, in the order in which the donors would pin it, are −4.42 eV for W on Ca (4+), −2.20 eV for the O vacancy (2+), −1.54 eV for interstitial Ca (2+), −3.83 eV for interstitial W (6+), −1.63 eV for W on Ca (3+, spin 1/2), −2.17 eV for Ca on O (4+), −3.25 eV for W on O (8+), −1.98 eV for interstitial W (5+, spin 1/2), −2.55 eV for W on O (7+, spin 1/2), −1.16 eV for the WO₆ vacancy (6+), 0.08 eV for W on O (6+), 0.20 eV for the WO₆ vacancy (5+, spin 1/2), 0.31 eV for Ca on O (3+, spin 1/2), 2.21 eV for W on O (5+, spin 1/2), 4.52 eV for W on O (4+), 1.16 eV for the O vacancy (+, spin 1/2), 3.31 eV for O on Ca (2+), 3.46 eV for Ca on O (2+), 2.32 eV for interstitial Ca (+, spin 1/2), 7.52 eV for W on O (3+, spin 1/2), 6.66 eV for O on W (2+), 3.57 eV for O on Ca (+, spin 1/2), 10.91 eV for W on O (2+) and 7.86 eV for O on W (+, spin 1/2). For Ca on O (+) there is only a rough estimate from PBEsol, by which it would pin the Fermi level later. W on Ca (4+) has 6 O at 1.82 to 2.09 Å, where Ca had 6 O at 2.29 to 2.44 Å.", "n-type limit: −0.04 eV, counted from the conduction-band bottom into the gap, and so inside the band. Only with the Fermi level there would the Ca vacancy (2−) cost nothing. In a gap this wide, the error in that edge leaves it open whether n-type doping is hindered. This is in the growth that favours n-type doping most, with chemical potentials, counted from the elements at 0 K, of −2.65 eV for Ca, 0.00 eV for W and −3.79 eV for O, in equilibrium with elemental W and solid CaO from the Materials Project.", "In that growth, with the Fermi level at the conduction-band bottom, the formation energies, in the order in which the acceptors would pin it, are 0.08 eV for the Ca vacancy (2−), 1.69 eV for Ca on W (4−), 1.25 eV for interstitial O (2−), 2.53 eV for O on Ca (4−), 8.81 eV for O on W (8−), 3.49 eV for Ca on W (3−, spin 1/2), 3.55 eV for O on Ca (3−, spin 1/2), 7.91 eV for the W vacancy (6−), 8.61 eV for the W vacancy (5−, spin 1/2), 11.47 eV for O on W (6−), 4.66 eV for O on Ca (2−), 12.21 eV for O on W (5−, spin 1/2), 12.33 eV for O on W (4−), 3.15 eV for interstitial O (−, spin 1/2), 13.44 eV for O on W (3−, spin 1/2), 7.11 eV for W on O (−, spin 1/2), 7.32 eV for O on Ca (−, spin 1/2), 15.88 eV for O on W (2−) and 18.13 eV for O on W (−, spin 1/2). For a lower form of O on W (6−) and O on W (7−) there is only a rough estimate from PBEsol, by which each would pin the Fermi level later. Around the Ca vacancy (2−), its 6 nearest O (at first 2.29 to 2.44 Å away) move by 0.1 to 0.3 Å outwards.", "O on Ca (4+), O on Ca (3+) and O on W (4+) are left out, since each doesn't hold that charge here, and takes electrons from the valence band or from distant atoms. Ca on O (2−), Ca on O (−) and W on O (2−) are left out, since each doesn't hold that charge here, and gives electrons to the conduction band or to distant atoms. O on W (3+) is left out, since it gave no energy, so a limit may in truth lie deeper in the gap. Whether a defect holds a charge was tested only in PBEsol or r²SCAN, so a state that is left out might be held with the Fermi level between r²SCAN's band edge and HSE06's. The n-type limit lies beyond r²SCAN's own band edge, so such a state could pin the Fermi level sooner. One of the runs for Ca on O (2+) gave no usable energy, so a cheaper form may have been missed.", "A self-trapped electron in the perfect crystal, which isn't counted here, costs nothing with the Fermi level 0.63 eV below the conduction-band bottom, so by this method it pins the Fermi level there first."]}, "run_times": {"this_property": ["Our DFT code, r²SCAN single point (20 atoms, 54 k-points): 12 s on 4 vCPUs (AMD EPYC).", "Our DFT code, HSE06 single point with band energies (20 atoms, 3×3×3 k-mesh, bands at 2 k-points): 48 s on 16 vCPUs (AMD EPYC).", "Our DFT code, r²SCAN single point with band energies (20 atoms, 81 k-points, bands at 4 k-points): 12 s on 4 vCPUs (AMD EPYC).", "Our DFT code, r²SCAN DFPT Γ-point phonons, permittivity and Born charges with their ground state (20 atoms, 54 k-points, further k-points of its own for the field's response): 42 s on 16 vCPUs (AMD EPYC).", "pydefect, finite-size charge corrections, 140 runs: 2 to 5 s each on 4 vCPUs, summing to 5.8 min.", "Its runs, timed or not, include those on the perfect crystal, and any on an element, but not those behind its hull of competing phases."]}}